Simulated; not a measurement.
{"formula": "ScCo3Ru3P4", "space_group": "P-6m2", "property": "Mössbauer parameters", "of": {"nucleus": "99Ru"}, "method": {"name": "r²SCAN", "program": "dft", "known_error": "In our tests its isomer shifts missed 11 measured ones by 0.06 mm/s on average, of a range of 1.9."}, "notes": ["The parameters are for atoms at rest. Velocities are for the γ ray of 89.4 keV. The coupling is eQVzz, for the excited level's tabulated quadrupole moment Q of +231 mb (Stone, IAEA, INDC(NDS)-0833, 2021).", "The hyperfine field rests on the calculated magnetic order, leaves out its orbital and dipolar parts, which can be as large, and isn't given as a value. In our tests on two oxides, with parallel spins, it was 0.9 and 2.9 times the measured one.", "The isomer shift is against Ru metal, from the density at the nucleus by a straight line that is fitted to the measured shifts of 11 sites. Four of those are complex ions, which we calculated in salts of our own choice. We haven't compared this nucleus's calculated couplings with measured ones.", "The gradients are those of the magnetic state, whose order, uneven filling of the orbitals or slight distortion can give a site a gradient or an asymmetry that the structure's symmetry forbids.", "Where the asymmetry is near 1, the signs and Vzz's axis say little.", "A range runs over a site's atoms, which the magnetic state makes differ.", "The remaining notes are on the crystal's structure and ground state.", "r²SCAN puts the magnetic metals Cr, Fe and Co too low in energy beside many of their compounds, so one that has been made can seem unstable, most of all where that element is among its competing phases.", "r²SCAN can give a metal moments that are too large, or that the real one lacks, and can choose the wrong order."], "caution": "The crystal's structure or ground state is in some doubt; see the notes after the results.", "structure": {"cell": {"a": 6.658, "c": 3.591}, "sites": [["Sc", "1a", 0, 0, 0], ["Co", "3k", 0.1984, 0.8016, 0.5], ["Ru", "3j", 0.5309, 0.4691, 0], ["P", "1c", "1/3", "2/3", 0], ["P", "3k", 0.817, 0.183, 0.5]], "relaxed_in": "r²SCAN", "starting_structure": "a calculated one, made by putting other elements into a structure from the Materials Project or the Crystallography Open Database and relaxing it with the learned potential PET-OMat"}, "values": {"sites": {"Ru": {"isomer_shift_mm_per_s": -0.41, "quadrupole_coupling_mm_per_s": {"from": -0.46, "to": 0.51}, "Vzz_1e21_V_per_m2": {"from": -5.97, "to": 6.63}, "asymmetry": {"from": 0.95, "to": 0.97}, "Vzz_axis": "at right angles to c", "contact_hyperfine_field_T": null}}}, "ground_state": {"method": "r²SCAN", "program": "dft", "energy_above_hull_meV_per_atom": 18, "magnetic_order": "antiferromagnetic", "kind_of_order_is_decided_in_this_method": false}, "notes_on_the_results": {"notes": ["At Ru the calculation gives a contact hyperfine field of size 6.8 to 8.3 T.", "By Löwdin's projections, Ru's d orbitals hold 7.48 electrons, and dxy + dx²−y² − (dxz + dyz)/2 − dz² is +0.07, with z along the axis of Vzz. These counts move charge from anions to cations, so they compare only between sites with like neighbours, and to about 0.03 electron. A positive imbalance makes Vzz more positive, but uneven p orbitals, which aren't counted, often outweigh it.", "The remaining notes are on the crystal's structure and ground state.", "The magnetic order is undecided, since the lowest states are too close to rank with confidence."]}, "run_times": {"this_property": ["r²SCAN single point with electric field gradients, 2 runs (22 atoms, spin-polarised): 80 s (300 k-points) and 2.1 min (672 k-points) on 16 vCPUs (AMD EPYC).", "r²SCAN single point (22 atoms, 448 k-points, spin-polarised): 2.2 min on 16 vCPUs (AMD EPYC).", "Together these used 92 vCPU-minutes."]}}